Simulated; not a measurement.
{"property": "adsorption energy", "adsorbate": "MeNH2", "adsorbate_name": "methylamine", "adsorbate_formula": "CH5N", "surface": "Ir(111), with a quarter layer of O in fcc hollows (2×2)", "series": ["Adsorption of ammonia and the methylamines on Ir(111), with a quarter layer of O in fcc hollows (2×2), changing the number of methyl groups", "Adsorption of ammonia and the primary amines, RNH2, on Ir(111), with a quarter layer of O in fcc hollows (2×2), changing the group R"], "definition": "The energy of the slab with one adsorbate, less those of the relaxed clean slab and the free adsorbate, so that a negative one means binding. It has no zero-point, thermal or spin–orbit term.", "method": "Plane-wave PAW DFT, with a dipole correction and Gaussian smearing of 0.2 eV, extrapolated to none. r²SCAN+rVV10 relaxed the slabs at a cutoff of 570 eV with a shifted 2×2 mesh, and their energies are single points with a shifted 3×3 mesh. rev-vdW-DF2, vdW-DF2 and RPBE each relaxed the lowest structure and its references again, with no search of its own (so a looser form may be lower in it) and with the slab scaled to its own lattice, at 510 eV (570 for vdW-DF2). The free adsorbate is in a box, at Γ with 0.01 eV of smearing. The DFT code's cutoffs are the middle of a smooth edge, and its single points have its search for lower electronic states. The slab's runs have no spin.", "slab": "The slab was cut from the bulk crystal, with 4 atomic layers. The lowest 2 are held at the bulk's places. Its cell has 64 Ir and 4 O, and one adsorbate on one side, which is 0.98 per nm².", "search": "The learned potential PET-MAD with D3 and another learned potential proposed poses from 240 starts and 48 further moves. DFT took a few steps in 10 trials, and went on to relax 3. The search was for the whole molecule, and didn't look for its reactions, whose products may lie much lower. Starts were put in contact, so a barrier may lie between the gas and a structure here.", "known_errors": "This sort of face wasn't checked against measurements. On others r²SCAN+rVV10 mostly bound small adsorbates too strongly, with mean errors of 23% for atoms, radicals and CO on bare metals, 31% for other molecules there and 41% on bare conducting compounds. Against the RPA on its own structures, on Cu, Ru, Mo and TiN, r²SCAN+rVV10 bound molecules more strongly by 0.42 eV on average (44%, in 38 cases), and atoms and radicals by 0.45 eV (12%, in 17). rev-vdW-DF2 did so by 21% and 13%. In 70 random cases, two searches that were at least as thorough as this one differed by over 0.05 eV in five (by up to 1.2 eV, or about 50%), and in a sixth only one of them found a minimum with the molecule whole. So a lower structure is missed in a few per cent or more. In 25 cases, 1.3 to 2 times the area moved the energy by 0.02 eV on average (1%), and 0.19 at most. On ten metallic faces two more held layers moved CO's and O's energies by 0.06 eV on average (2%), and by 0.13 at most. ", "adsorption_energy_eV": {"r²SCAN+rVV10": -1.92, "rev-vdW-DF2": -1.72, "vdW-DF2": -1.31, "RPBE": -0.91}, "agreement": "The 4 functionals agree on the sign. They span 1.01 eV, or 53% of r²SCAN+rVV10's value.", "log10_of_the_desorption_rate_per_s": {"about": "Only an estimate, which takes the binding energy for the barrier. Its prefactor of 1e15 per second is assumed, and could be off by two or three powers of ten. Each 0.1 eV of error in the energy is about another, and r²SCAN+rVV10 mostly binds too strongly, so the true rate is probably higher, and may lie outside the range. A reaction may come first.", "150 °C": {"r²SCAN+rVV10": -8, "range_over_the_functionals": [-8, 4]}, "300 °C": {"r²SCAN+rVV10": -2, "range_over_the_functionals": [-2, 7]}}, "in_r²SCAN+rVV10": {"geometry": {"about": "A bond here is a distance within 0.4 Å of the sum of two covalent radii, or 0.3 Å with H.", "binding": "Its N is bonded to 1 Ir of the surface. It donates 2 hydrogen bonds.", "bonds_to_the_surface": {"adsorbate N (which had bonds to 1 C and 2 H) to surface Ir": {"ang": [2.15], "bond_index_ICOBI": [0.41]}}, "hydrogen_bonds_ang": [{"adsorbate N–H···O": 2.29}, {"adsorbate N–H···O": 2.3}], "height_of_its_lowest_N_over_the_outermost_O_ang": 0.94, "its_most_changed_bonds_free_and_adsorbed_ang": {"C–N": [[1.462, 1.478]], "N–H": [[1.012, 1.019], [1.012, 1.019]], "C–H": [[1.098, 1.092], [1.09, 1.087], [1.09, 1.087]]}, "angles_free_and_adsorbed_deg": {"at its bonded N": [[106.2, 110.2, 110.2], [106.6, 109.4, 109.4]]}, "largest_move_in_the_slab_but_for_H_ang": {"Ir": 0.1}, "shortest_distance_to_its_periodic_images_ang": 7.99}, "parts_of_the_energy_eV": {"straining_the_slab": 0.11, "straining_the_adsorbate": 0.03, "joining_the_two_in_those_shapes": -2.06}, "rVV10's_term_within_the_whole_eV": -0.33, "bader_charges_e": {"net_on_the_adsorbate's_atoms": 0.26, "at_its_closest_bonds_before_and_after": {"adsorbate N (which had bonds to 1 C and 2 H)": [-1.03, -1.03], "surface Ir": [-0.06, 0.13]}}, "dipole_of_the_free_adsorbate_debye": 1.31, "work_function_clean_and_covered_eV": [5.76, 4.7], "d_band_centre_of_the_clean_site_from_the_fermi_level_eV": {"Ir": -2.27}, "other_relaxed_structures": [{"binding": "Its N is bonded to 1 Ir of the surface.", "closest_bonds": ["adsorbate N (which had bonds to 1 C and 2 H) to surface Ir, 2.15 Å"], "energy_from_the_same_zero_eV": -1.9}], "structure": {"about": "In Å, from the slab's nearest atom, with z along the outward normal.", "cell_ang": [[10.844, 0.0, 0.0], [-5.422, 9.391, 0.0], [0.0, 0.0, 25.0]], "adsorbate": ["C 0.76 0.46 3.06", "N -0.23 -0.13 2.13", "H 0.45 0.28 4.09", "H 1.73 0.00 2.88", "H 0.84 1.53 2.87", "H -1.14 0.29 2.31", "H -0.32 -1.12 2.32"], "nearest_atoms_of_the_slab": ["Ir 0.00 0.00 0.00", "O -2.69 1.56 1.20", "O 0.00 -3.11 1.20", "O 2.74 1.58 1.17", "Ir -2.73 -0.06 -0.05", "Ir -1.42 -2.33 -0.05", "Ir 1.31 2.40 -0.04", "Ir 2.73 -0.06 -0.03", "Ir 1.42 -2.32 -0.03", "Ir -1.30 2.40 -0.03"]}}, "as_the_other_functionals_relaxed_it": {"rev-vdW-DF2": {"lattice_longer_by_percent": 0.6, "binding": "Its N is bonded to 1 Ir of the surface. It donates 1 hydrogen bond.", "bond_from_its_N_to_Ir_ang": 2.16}, "vdW-DF2": {"lattice_longer_by_percent": 4.0, "binding": "Its N is bonded to 1 Ir of the surface.", "bond_from_its_N_to_Ir_ang": 2.26}, "RPBE": {"lattice_longer_by_percent": 1.4, "binding": "Its N is bonded to 1 Ir of the surface.", "bond_from_its_N_to_Ir_ang": 2.21}}, "orbital_levels_from_the_vacuum_eV": {"about": "An empty level within 1.2 eV of the vacuum is left out.", "r²SCAN+rVV10": {"free_adsorbate": {"highest_filled": -5.67}}}, "runs_below": "They are those on the slab with its adsorbate, and any that ran out of memory. The references' had like inputs, and are left out with their warnings. The first steps were stopped after six on purpose, which the DFT code can call a failure.", "run_times": ["relaxations with a learned potential, and not DFT (75 atoms): 23 s on one shared H100.", "search for poses with the learned potential PET-MAD-S 1.6.0 and D3 (75 atoms): 655 s on 16 vCPUs (Intel Xeon).", "r²SCAN+rVV10 first steps from several poses in the DFT code, 3 runs (75 atoms): 353 to 655 s each on 8 vCPUs (AMD EPYC).", "r²SCAN+rVV10 relaxation (75 atoms): 319 s on 8 vCPUs (AMD EPYC).", "run in the DFT code that needed more memory: 451 s on 8 vCPUs (AMD EPYC).", "r²SCAN+rVV10 single point (75 atoms): 468 s on 16 vCPUs (AMD EPYC).", "r²SCAN+rVV10 single point (75 atoms): 417 s on 8 vCPUs (AMD EPYC).", "rev-vdW-DF2 relaxation (75 atoms): 160 s on 8 vCPUs (AMD EPYC).", "rev-vdW-DF2 single point (75 atoms): 212 s on 8 vCPUs (Intel Xeon).", "vdW-DF2 relaxation (75 atoms): 1,058 s on 8 vCPUs (Intel Xeon).", "vdW-DF2 single point (75 atoms): 139 s on 8 vCPUs (AMD EPYC).", "RPBE relaxation (75 atoms): 350 s on 8 vCPUs (AMD EPYC).", "RPBE single point (75 atoms): 108 s on 8 vCPUs (AMD EPYC)."]}